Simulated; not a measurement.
{"material": "amorphous SiO₂/largely crystalline HfO₂ with an oxide layer of 75% Be and 25% Ti", "family": "dipole layers between amorphous silica and largely crystalline hafnia", "design": {"dopant": "Ti", "codopant": "Be", "share": 75}, "added_cations_1e14_per_cm2": {"Be": 5.44, "Ti": 1.81}, "method": "Learned potentials made this structure. NEP89 quenched the two films, and PET-MAD relaxed them, and then, with every mass set to 25 u, melted the middle of the stack at 5000 K, held it at 3200 K for 4.5 ps, cooled it to 1400 K in 9 ps and then to 100 K, and relaxed it. r²SCAN at 500 eV (PAW, Γ point, dipole correction) then relaxed it for up to 12 steps, towards 0.12 eV/Å. Atoms tagged 0 stayed where the potentials put them, and those tagged 2 moved as one body. The undoped stacks' and crystalline oxides' values were calculated beforehand in the DFT code, with the same PAW files. A threshold shift is the vacuum step of a blank, which is the same stack with a layer of HfO₂, less this stack's.", "check_against_measurements": "This method missed its check: for six elements, differences between mean shifts were 0.32 V off, where 0.25 was allowed and predicting no change gives 0.44. That supports a large change's direction, and not its size. The other quantities are unchecked. No measured shift was compared for Be. Measured with Ti alone, in other stacks: about +0.25 V for 1 nm of its oxide (Maeng et al., Applied Physics Letters 96, 082905, 2010).", "limits": "There is no silicon channel, gate metal or fixed charge, and the layer was put at the interface by hand. The potentials have no explicit long-range electrostatics. PET-MAD's energies favour large dipoles more than r²SCAN's do, so it probably exaggerates differences between layers. The slab's free faces can set its gap. The melt's height is fixed by an assumed volume for each oxide, which the added thickness mostly repeats.", "note": "This is one small glass. Its step scatters from glass to glass by 0.6 to 1.2 V, depending on the layer, so only the mean of many is a prediction. A state's shares are as the DFT code divides it among the atoms, and another division would give other shares.", "zero_of_the_shifts": "The blank only adds HfO₂ to HfO₂, which should shift nothing, yet its vacuum step lies 0.26 ± 0.05 V from that of the stack with no layer, for an unknown cause. So the zero of these shifts is unsure by about that much, and those from the blank were mostly more negative than the measured ones.", "threshold_shift_of_all_cells_V": {"mean": 0.125, "standard_error": 0.074, "cells": 128, "mean_from_the_stack_with_no_layer": 0.389}, "r2SCAN": {"vacuum_step_hafnia_less_silica_eV": -1.507, "slab_gap_eV": 3.993, "highest_filled_state_shares": {"Si": 0.0, "O": 0.94, "Hf": 0.04, "Be": 0.01, "Ti": 0.0}, "lowest_empty_state_shares": {"Si": 0.01, "O": 0.24, "Hf": 0.02, "Be": 0.01, "Ti": 0.73}, "threshold_shift_V": 0.111, "largest_force_left_eV_per_angstrom": 0.087, "dopants": {"Be": {"effective_coordination_number": 3.2, "oxygen_bond_angstrom": 1.591, "share_of_its_oxygens_on_Si": 0.44, "share_of_its_oxygens_on_Hf": 0.69}, "Ti": {"effective_coordination_number": 3.87, "oxygen_bond_angstrom": 1.809, "share_of_its_oxygens_on_Si": 0.29, "share_of_its_oxygens_on_Hf": 0.57}}, "Si_O_Si_bridges": 44, "oxygens_on_one_Si": 8, "O_O_bonds": 0}, "structure_from_the_learned_potentials": {"cell_angstrom": [10.5, 10.5, 28.0], "elements": "Si O O Si O O O O O O O O O O Si O O O O Si O Si O Si O O O Si O O Si O Si Si O O O O O Si O O Si Si Si Si Si O O O O O O Si Si O O O Si Si Si Si O O O O O O Si Si O O O O Hf O O Hf Hf O O Hf O O O O O Hf Hf O O Hf Hf O O Hf O O O O O Hf O O O Hf Hf Hf O O Hf O O O Hf O O O O O O O O Hf O Hf Hf Hf Hf O O O O O O O O Hf Hf Hf Hf O O O O O O O O O Be Be Be O O Be O Ti Be O Ti Be", "tags": "100111110011010010000000101011011001100100010100000110010011110011111001221221222221111112221121211121212221121212221122112211212111221212221111111111111111111111", "positions_angstrom": [[5.505, 5.385, 9.989], [6.033, 1.217, 6.414], [3.886, 8.082, 8.73], [3.222, 4.825, 11.79], [3.301, 3.36, 12.416], [8.739, 7.102, 14.513], [0.014, 0.867, 9.399], [6.761, 4.545, 10.598], [4.447, 2.524, 8.141], [1.002, 2.716, 5.378], [2.465, 1.552, 14.013], [7.964, 2.792, 12.08], [8.086, 0.843, 8.1], [1.692, 7.746, 9.968], [3.244, 1.565, 8.671], [6.092, 9.52, 7.947], [1.644, 5.216, 11.741], [9.304, 9.105, 8.149], [6.905, 5.936, 6.143], [1.547, 9.244, 5.981], [5.449, 5.414, 8.393], [9.769, 4.477, 8.61], [0.288, 3.91, 7.51], [2.596, 6.413, 6.104], [7.41, 8.347, 11.83], [10.462, 9.365, 5.702], [8.684, 10.089, 10.524], [6.982, 0.121, 7.117], [5.994, 6.395, 14.693], [4.021, 4.838, 10.384], [2.14, 1.703, 5.992], [0.612, 1.829, 11.959], [4.743, 6.848, 13.724], [4.805, 9.402, 8.918], [7.857, 9.764, 6.048], [8.938, 3.48, 9.598], [2.3, 8.052, 12.703], [8.753, 5.523, 7.92], [1.642, 5.239, 5.506], [7.323, 1.849, 13.228], [5.622, 3.816, 6.242], [9.032, 7.354, 6.085], [8.516, 5.862, 6.356], [8.37, 9.622, 12.032], [4.952, 2.414, 6.59], [1.061, 0.968, 10.693], [9.152, 8.893, 6.514], [4.192, 6.049, 6.085], [2.104, 0.169, 5.44], [2.278, 7.878, 5.399], [9.487, 4.816, 5.495], [2.485, 1.606, 10.111], [1.199, 9.909, 11.195], [5.515, 5.344, 6.757], [2.284, 7.912, 8.482], [5.324, 9.429, 10.468], [2.138, 6.531, 7.659], [2.01, 1.713, 7.628], [9.178, 0.005, 9.042], [1.358, 8.328, 11.456], [0.176, 5.678, 11.195], [8.222, 3.948, 11.003], [3.814, 0.082, 8.508], [1.738, 9.137, 7.585], [0.177, 5.405, 9.612], [9.58, 9.154, 13.049], [5.707, 6.87, 10.563], [7.663, 0.32, 12.825], [5.861, 8.215, 11.409], [0.465, 4.179, 5.92], [3.65, 2.209, 5.643], [5.095, 8.137, 12.828], [7.215, 10.143, 22.556], [1.967, 3.132, 22.573], [7.242, 8.422, 18.473], [1.968, 10.136, 22.561], [4.411, 6.629, 22.622], [1.882, 8.446, 18.53], [5.84, 3.132, 21.082], [9.655, 3.136, 22.619], [7.215, 3.139, 22.549], [0.595, 10.137, 21.09], [9.656, 6.639, 22.613], [8.537, 10.026, 18.388], [3.818, 1.52, 17.02], [8.411, 5.03, 15.678], [3.23, 3.255, 18.748], [4.602, 3.437, 17.285], [7.397, 5.107, 18.394], [1.967, 6.639, 22.572], [4.411, 3.127, 22.617], [0.597, 3.138, 21.098], [1.74, 4.732, 18.422], [8.472, 6.798, 17.794], [9.98, 4.887, 20.804], [4.77, 10.156, 17.268], [2.003, 8.384, 20.61], [0.746, 10.199, 18.947], [6.02, 10.112, 18.978], [6.504, 0.948, 16.779], [7.252, 8.386, 20.605], [9.957, 6.622, 16.157], [9.978, 8.388, 20.798], [3.504, 7.807, 17.671], [2.006, 4.889, 20.617], [8.51, 8.387, 22.187], [3.259, 1.379, 22.195], [7.543, 1.541, 18.42], [1.088, 6.587, 18.992], [7.253, 4.894, 20.6], [2.278, 1.45, 18.566], [4.41, 10.129, 22.62], [8.44, 3.455, 18.124], [9.656, 10.137, 22.613], [8.506, 1.387, 22.184], [7.25, 1.388, 20.598], [0.666, 7.146, 14.54], [6.11, 6.714, 19.014], [9.979, 1.39, 20.8], [4.724, 1.38, 20.798], [3.259, 10.141, 18.644], [0.335, 8.3, 17.096], [4.729, 4.883, 20.807], [3.259, 8.379, 22.195], [6.015, 3.015, 18.835], [4.713, 6.678, 16.633], [8.507, 4.887, 22.187], [10.102, 10.258, 17.073], [5.841, 10.133, 21.087], [0.774, 3.048, 18.978], [3.38, 5.167, 17.212], [1.2, 1.14, 16.877], [2.003, 1.392, 20.61], [4.727, 8.381, 20.804], [0.329, 4.872, 16.792], [7.217, 6.638, 22.566], [5.956, 5.028, 17.039], [0.598, 6.638, 21.095], [5.846, 6.633, 21.092], [3.262, 4.88, 22.2], [9.492, 3.346, 15.967], [8.665, 10.017, 15.532], [3.572, 7.099, 14.859], [3.5, 9.798, 15.677], [9.291, 4.982, 11.73], [7.921, 2.118, 14.72], [0.624, 10.069, 15.016], [0.029, 7.248, 11.772], [4.155, 5.706, 12.773], [9.028, 1.536, 16.89], [0.969, 2.212, 13.389], [7.584, 6.128, 14.838], [9.921, 7.56, 13.53], [5.708, 1.937, 13.238], [5.961, 8.413, 16.889], [9.703, 9.854, 14.429], [4.385, 3.484, 15.228], [2.169, 0.43, 15.415], [2.119, 7.482, 14.115], [0.161, 2.858, 14.521], [4.092, 2.539, 13.792], [7.853, 0.883, 15.79]]}, "structure_after_r2SCAN": {"cell_angstrom": [10.5, 10.5, 28.0], "elements": "Si O O Si O O O O O O O O O O Si O O O O Si O Si O Si O O O Si O O Si O Si Si O O O O O Si O O Si Si Si Si Si O O O O O O Si Si O O O Si Si Si Si O O O O O O Si Si O O O O Hf O O Hf Hf O O Hf O O O O O Hf Hf O O Hf Hf O O Hf O O O O O Hf O O O Hf Hf Hf O O Hf O O O Hf O O O O O O O O Hf O Hf Hf Hf Hf O O O O O O O O Hf Hf Hf Hf O O O O O O O O O Be Be Be O O Be O Ti Be O Ti Be", "tags": "100111110011010010000000101011011001100100010100000110010011110011111001221221222221111112221121211121212221121212221122112211212111221212221111111111111111111111", "positions_angstrom": [[5.431, 5.402, 9.979], [6.033, 1.217, 6.414], [3.886, 8.082, 8.73], [3.125, 4.841, 11.723], [3.181, 3.343, 12.261], [8.544, 7.065, 14.333], [0.006, 0.868, 9.304], [6.7, 4.594, 10.594], [4.447, 2.524, 8.141], [1.002, 2.716, 5.378], [2.166, 1.562, 13.824], [7.826, 2.764, 11.972], [8.086, 0.843, 8.1], [1.656, 7.779, 9.953], [3.244, 1.565, 8.671], [6.092, 9.52, 7.947], [1.558, 5.253, 11.749], [9.304, 9.105, 8.149], [6.905, 5.936, 6.143], [1.547, 9.244, 5.981], [5.449, 5.414, 8.393], [9.769, 4.477, 8.61], [0.288, 3.91, 7.51], [2.596, 6.413, 6.104], [7.318, 8.312, 11.748], [10.462, 9.365, 5.702], [8.647, 10.089, 10.466], [6.982, 0.121, 7.117], [5.809, 6.396, 14.627], [3.933, 4.862, 10.323], [2.14, 1.703, 5.992], [0.442, 1.922, 11.787], [4.574, 6.872, 13.674], [4.805, 9.402, 8.918], [7.857, 9.764, 6.048], [8.894, 3.49, 9.568], [2.17, 8.091, 12.672], [8.753, 5.523, 7.92], [1.642, 5.239, 5.506], [7.109, 1.814, 13.058], [5.622, 3.816, 6.242], [9.032, 7.354, 6.085], [8.516, 5.862, 6.356], [8.25, 9.602, 11.93], [4.952, 2.414, 6.59], [1.002, 0.996, 10.618], [9.152, 8.893, 6.514], [4.192, 6.049, 6.085], [2.104, 0.169, 5.44], [2.278, 7.878, 5.399], [9.487, 4.816, 5.495], [2.464, 1.595, 10.101], [1.098, 9.95, 11.173], [5.515, 5.344, 6.757], [2.284, 7.912, 8.482], [5.276, 9.462, 10.472], [2.138, 6.531, 7.659], [2.01, 1.713, 7.628], [9.172, 0.006, 9.006], [1.254, 8.366, 11.414], [0.099, 5.686, 11.18], [8.151, 3.954, 10.955], [3.814, 0.082, 8.508], [1.738, 9.137, 7.585], [0.16, 5.41, 9.606], [9.44, 9.134, 12.948], [5.57, 6.885, 10.554], [7.504, 0.291, 12.697], [5.755, 8.22, 11.398], [0.465, 4.179, 5.92], [3.65, 2.209, 5.643], [4.968, 8.169, 12.803], [6.783, 10.119, 22.308], [1.535, 3.108, 22.325], [6.895, 8.424, 18.236], [1.535, 10.113, 22.313], [3.978, 6.605, 22.374], [1.514, 8.429, 18.293], [5.408, 3.108, 20.834], [9.222, 3.112, 22.371], [6.782, 3.116, 22.301], [0.162, 10.114, 20.841], [9.224, 6.616, 22.365], [8.157, 10.013, 18.191], [3.396, 1.478, 16.757], [8.135, 5.005, 15.518], [2.859, 3.213, 18.526], [4.249, 3.39, 17.067], [7.073, 5.09, 18.173], [1.535, 6.616, 22.324], [3.979, 3.103, 22.369], [0.164, 3.115, 20.85], [1.398, 4.709, 18.203], [8.118, 6.797, 17.606], [9.548, 4.863, 20.556], [4.368, 10.104, 17.045], [1.571, 8.361, 20.361], [0.363, 10.184, 18.715], [5.621, 10.098, 18.744], [6.117, 0.929, 16.543], [6.819, 8.363, 20.356], [9.699, 6.591, 15.982], [9.546, 8.364, 20.55], [3.178, 7.846, 17.466], [1.574, 4.866, 20.368], [8.077, 8.364, 21.938], [2.827, 1.356, 21.946], [7.127, 1.502, 18.206], [0.711, 6.566, 18.735], [6.821, 4.871, 20.352], [1.888, 1.443, 18.342], [3.978, 10.106, 22.372], [8.053, 3.421, 17.975], [9.224, 10.114, 22.364], [8.074, 1.363, 21.935], [6.818, 1.364, 20.35], [0.49, 7.122, 14.444], [5.659, 6.695, 18.699], [9.547, 1.367, 20.551], [4.291, 1.357, 20.55], [2.864, 10.135, 18.426], [-0.038, 8.311, 16.895], [4.296, 4.86, 20.559], [2.827, 8.355, 21.947], [5.594, 2.935, 18.621], [4.476, 6.649, 16.587], [8.074, 4.863, 21.938], [9.748, 10.281, 16.886], [5.409, 10.109, 20.839], [0.389, 3.044, 18.742], [3.081, 5.153, 17.045], [0.785, 1.218, 16.683], [1.571, 1.368, 20.362], [4.295, 8.357, 20.556], [0.034, 4.824, 16.592], [6.784, 6.615, 22.317], [5.647, 4.917, 16.833], [0.165, 6.614, 20.847], [5.414, 6.61, 20.844], [2.83, 4.857, 21.952], [9.191, 3.299, 15.789], [8.316, 10.003, 15.346], [3.382, 7.096, 14.778], [3.12, 9.778, 15.436], [9.224, 4.966, 11.708], [7.627, 2.117, 14.567], [0.301, 10.113, 14.894], [-0.076, 7.266, 11.696], [4.045, 5.714, 12.709], [8.641, 1.519, 16.721], [0.729, 2.242, 13.241], [7.364, 6.116, 14.681], [9.775, 7.551, 13.412], [5.496, 1.849, 13.008], [5.638, 8.446, 16.657], [9.407, 9.853, 14.304], [4.144, 3.414, 15.008], [1.851, 0.492, 15.26], [1.951, 7.5, 14.063], [-0.123, 2.86, 14.351], [3.876, 2.429, 13.608], [7.506, 0.866, 15.613]]}, "run_times": ["melt and quench of 2 cells with the learned potential PET-MAD, 64 runs (162 atoms): 3,351 to 7,059 s each on 4 vCPUs (AMD EPYC).", "r²SCAN relaxation, 128 runs (162 atoms): 124 to 1,234 s each on 16 vCPUs (AMD EPYC, Intel Xeon).", "HSE06 single point, 4 runs (162 atoms): 381 to 1,154 s each on 16 vCPUs (AMD EPYC, Intel Xeon)."]}